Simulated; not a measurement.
{"formula": "Cs2Mg3S4", "space_group": "Ibam", "property": "relaxed structure and formation energy", "method": {"name": "r²SCAN+rVV10", "program": "dft"}, "notes": ["A learned potential took the relaxation's first steps, and DFT finished it. No distortion of lower symmetry was looked for, except any that an order of spins or orbitals brings, so the crystal may be unstable against one.", "The hull is built from a list of measured and predicted phases of these elements, in the same method. Most of those were relaxed by a learned potential and then loosely by DFT, which in a few left the potential's cell as it was.", "A label such as Mg1 counts that element's sites, in the structure's order.", "The formation energy is relative to bcc Cs, hcp Mg and orthorhombic S₈.", "Our list of phases has no other structure of this formula, so none was compared.", "The gap in r²SCAN+rVV10 is typically 20 to 30% too narrow, by our tests."], "structure": {"cell": {"a": 6.059, "b": 11.521, "c": 14.206}, "sites": [["Cs", "8j", 0.2331, 0.3816, 0], ["Mg", "4a", 0, 0, 0.25], ["Mg", "8g", 0, 0.2748, 0.25], ["S", "16k", 0.2172, 0.1349, 0.1537]], "relaxed_in": "r²SCAN+rVV10", "before_relaxation": {"source": "a calculated one from the Open Quantum Materials Database", "space_group": "Ibam", "cell": {"a": 6.126, "b": 11.673, "c": 14.366}, "sites": [["Cs", "8j", 0.2345, 0.3799, 0], ["Mg", "4a", 0, 0, 0.25], ["Mg", "8g", 0, 0.2737, 0.25], ["S", "16k", 0.2173, 0.135, 0.1548]]}}, "values": {"formation_energy_eV_per_atom": -1.64, "energy_above_hull_meV_per_atom": 0, "cohesive_energy_eV_per_atom": 3.79, "band_gap_eV": 3.96, "gap_is_direct": true, "least_direct_gap_eV": 3.96, "density_g_per_cm3": 3.13, "volume_Å3_per_atom": 27.55, "magnetic_order": "none", "dimensions_of_bonding": 3, "is_polar": false, "nearest_neighbours_Å": {"Mg–S": 2.43, "Cs–S": 3.58}, "neighbours": {"Cs": "8 S (2 at 3.58, 4 at 3.66 and 2 at 3.82 Å) [CsS₈ cube]", "Mg1": "4 S at 2.45 Å [MgS₄ tetrahedron, angles 101 to 115°]", "Mg2": "4 S (2 at 2.43 and 2 at 2.49 Å) [MgS₄ tetrahedron, angles 99 to 129°]", "S": "3 Mg (1 at 2.43, 1 at 2.45 and 1 at 2.49 Å) and 4 Cs (1 at 3.58, 2 at 3.66 and 1 at 3.82 Å)"}, "shortest_distances_of_other_pairs_Å": {"Mg–Mg": 3.08, "Cs–Cs": 3.93}, "lowest_mixture_of_other_formulas": [{"formula": "Cs2MgS2", "space_group": "Ibam", "share_of_atoms": 0.556, "formation_energy_eV_per_atom": -1.547, "structure_is_from": "OQMD"}, {"formula": "MgS", "space_group": "Fm-3m", "share_of_atoms": 0.444, "formation_energy_eV_per_atom": -1.699, "structure_is_from": "the Materials Project"}], "energy_above_that_mixture_meV_per_atom": -25}, "notes_on_the_results": {"notes": ["Through its 4 S, Mg1 shares edges with 2 Mg, and corners with 4 Mg (Mg–S–Mg 110°). Through its 4 S, Mg2 shares edges with 3 Mg, and corners with 2 Mg (Mg–S–Mg 110°). That count leaves out Cs.", "The relaxed crystal is itself among the listed phases, one built by analogy with a form of Cs₂Zn₃S₄.", "No moments survive from a start with parallel spins.", "The band gap is direct, at the zone-boundary point k = (0, 0, 1). Here k is in the reciprocal axes of the conventional cell."], "on_the_method": {"known_error": "On compounds with a large volume per atom in our tests, it missed measured formation enthalpies by 0.06 eV per atom and volumes by 1.7% on average. Its competing phases and elements may have used any of our builds. Put on one zero, their energies agreed within 0.13 meV per atom in nine of ten, but about one magnetic run in fifty ended in another state."}}, "run_times": {"relaxation_and_ground_state": ["The learned potential PET-MAD, first guess at the structure, which DFT may not use (18 atoms): 15 s on 4 vCPUs (AMD EPYC).", "r²SCAN+rVV10 single point (18 atoms, 24 k-points, spin-polarised): 30 s on 4 vCPUs (Intel Xeon).", "r²SCAN+rVV10 single point (18 atoms, 80 k-points): 6 s on 16 vCPUs (Intel Xeon).", "r²SCAN+rVV10 relaxation (18 atoms, 24 k-points, 4 steps): 5 s on 16 vCPUs (AMD EPYC).", "r²SCAN+rVV10 single point with band energies, 3 runs (18 atoms, 24 k-points): from 6 s (bands at 20 k-points) to 15 s (bands at 58 k-points) on 16 vCPUs, summing to 27 s.", "Together these used 13 vCPU-minutes."]}}